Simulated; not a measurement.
{"material": "amorphous SiO₂/largely crystalline HfO₂ with an oxide layer of 50% Ca and 50% Ta", "family": "dipole layers between amorphous silica and largely crystalline hafnia", "design": {"dopant": "Ta", "codopant": "Ca", "share": 50}, "added_cations_1e14_per_cm2": {"Ca": 3.63, "Ta": 3.63}, "method": "Learned potentials made this structure. NEP89 quenched the two films, and PET-MAD relaxed them, and then, with every mass set to 25 u, melted the middle of the stack at 5000 K, held it at 3200 K for 4.5 ps, cooled it to 1400 K in 9 ps and then to 100 K, and relaxed it. r²SCAN at 500 eV (PAW, Γ point, dipole correction) then relaxed it for up to 12 steps, towards 0.12 eV/Å. Atoms tagged 0 stayed where the potentials put them, and those tagged 2 moved as one body. The undoped stacks' and crystalline oxides' values were calculated beforehand in the DFT code, with the same PAW files. A threshold shift is the vacuum step of a blank, which is the same stack with a layer of HfO₂, less this stack's.", "check_against_measurements": "This method missed its check: for six elements, differences between mean shifts were 0.32 V off, where 0.25 was allowed and predicting no change gives 0.44. That supports a large change's direction, and not its size. The other quantities are unchecked. No measured shift was compared for Ca.", "limits": "There is no silicon channel, gate metal or fixed charge, and the layer was put at the interface by hand. The potentials have no explicit long-range electrostatics. PET-MAD's energies favour large dipoles more than r²SCAN's do, so it probably exaggerates differences between layers. The slab's free faces can set its gap. The melt's height is fixed by an assumed volume for each oxide, which the added thickness mostly repeats.", "note": "This is one small glass. Its step scatters from glass to glass by 0.6 to 1.2 V, depending on the layer, so only the mean of many is a prediction. A state's shares are as the DFT code divides it among the atoms, and another division would give other shares.", "zero_of_the_shifts": "The blank only adds HfO₂ to HfO₂, which should shift nothing, yet its vacuum step lies 0.26 ± 0.05 V from that of the stack with no layer, for an unknown cause. So the zero of these shifts is unsure by about that much, and those from the blank were mostly more negative than the measured ones.", "threshold_shift_of_all_cells_V": {"mean": -0.554, "standard_error": 0.076, "cells": 128, "mean_from_the_stack_with_no_layer": -0.289}, "r2SCAN": {"vacuum_step_hafnia_less_silica_eV": -1.631, "slab_gap_eV": 3.85, "highest_filled_state_shares": {"Si": 0.01, "O": 0.94, "Hf": 0.03, "Ca": 0.02, "Ta": 0.0}, "lowest_empty_state_shares": {"Si": 0.01, "O": 0.35, "Hf": 0.08, "Ca": 0.01, "Ta": 0.55}, "threshold_shift_V": -0.148, "largest_force_left_eV_per_angstrom": 0.048, "dopants": {"Ca": {"effective_coordination_number": 4.72, "oxygen_bond_angstrom": 2.38, "share_of_its_oxygens_on_Si": 0.24, "share_of_its_oxygens_on_Hf": 0.65}, "Ta": {"effective_coordination_number": 5.45, "oxygen_bond_angstrom": 1.968, "share_of_its_oxygens_on_Si": 0.17, "share_of_its_oxygens_on_Hf": 0.61}}, "Si_O_Si_bridges": 44, "oxygens_on_one_Si": 8, "O_O_bonds": 0}, "structure_from_the_learned_potentials": {"cell_angstrom": [10.5, 10.5, 29.0], "elements": "Si O O Si O O O O O O O O O O Si O O O O Si O Si O Si O O O Si O O Si O Si Si O O O O O Si O O Si Si Si Si Si O O O O O O Si Si O O O Si Si Si Si O O O O O O Si Si O O O O O Hf O O Hf Hf O O O Hf Hf O Hf O Hf O O Hf O O O O O O O O O O Hf Hf O Hf O Hf Hf Hf O O Hf O O O O O O O O Hf O O O O O O Hf O O Hf O Hf Hf O Hf O Hf Hf Hf O O O O O O O O Ca Ca Ta O Ca O O Ta O O Ta O Ca Ta O O O", "tags": "0110000011001011011111110101001001100110111010111110011011000011000001101222211212122212221112222212212111211111211122111211212112221111222121221111111111111111111111", "positions_angstrom": [[5.218, 5.362, 7.851], [2.655, 3.455, 10.024], [8.196, 4.953, 9.512], [4.324, 3.213, 5.963], [1.137, 1.319, 5.778], [6.629, 0.207, 5.981], [0.399, 10.289, 7.932], [4.559, 6.758, 7.292], [6.808, 5.491, 11.559], [0.785, 0.863, 15.028], [2.836, 3.386, 5.321], [2.194, 7.564, 6.508], [1.181, 8.586, 9.657], [7.838, 1.337, 8.098], [2.017, 2.224, 9.121], [10.097, 6.619, 9.703], [4.456, 1.588, 6.091], [9.129, 9.046, 9.766], [8.135, 8.359, 12.229], [10.21, 1.374, 11.167], [4.38, 10.045, 10.659], [3.966, 10.221, 9.113], [8.869, 1.989, 10.508], [6.762, 4.698, 10.145], [0.028, 6.51, 5.36], [9.272, 2.515, 14.621], [10.154, 7.907, 7.513], [0.867, 7.248, 10.482], [5.563, 3.87, 5.086], [4.366, 4.037, 7.385], [0.297, 2.161, 14.136], [4.326, 9.26, 6.14], [7.028, 4.199, 5.788], [9.655, 5.245, 9.007], [0.137, 7.824, 11.843], [3.38, 8.829, 8.504], [7.637, 2.713, 5.996], [4.744, 1.77, 12.033], [5.502, 5.425, 9.417], [1.472, 2.885, 6.057], [2.275, 9.637, 18.047], [6.691, 0.617, 10.489], [4.806, 2.782, 13.303], [0.607, 7.782, 6.19], [1.612, 4.555, 10.566], [0.201, 0.11, 6.311], [9.361, 8.912, 11.403], [6.015, 10.068, 12.816], [0.822, 1.584, 10.022], [0.241, 2.049, 12.533], [3.603, 3.902, 13.341], [1.792, 2.91, 7.649], [9.182, 0.542, 6.0], [5.477, 0.375, 11.554], [7.493, 1.747, 9.673], [9.522, 5.233, 7.41], [6.588, 3.098, 9.911], [2.984, 0.978, 8.933], [10.381, 8.952, 8.746], [7.81, 1.194, 6.496], [5.103, 0.162, 6.533], [3.623, 8.076, 7.079], [0.283, 4.26, 9.65], [1.354, 3.327, 14.492], [5.194, 0.178, 8.14], [0.514, 9.245, 5.476], [6.644, 5.122, 7.083], [0.252, 3.848, 5.584], [9.777, 5.136, 5.822], [2.081, 4.46, 13.571], [6.828, 10.331, 15.525], [8.309, 4.967, 5.101], [0.192, 9.829, 20.247], [5.4, 8.439, 22.089], [5.402, 5.72, 21.904], [1.904, 6.975, 23.486], [1.903, 5.721, 21.904], [6.817, 4.521, 20.108], [0.454, 3.313, 18.572], [5.398, 1.719, 23.478], [8.716, 10.458, 18.159], [3.649, 0.426, 23.842], [3.742, 9.738, 20.193], [7.15, 9.557, 22.375], [0.151, 4.312, 22.392], [1.898, 3.194, 22.096], [3.827, 3.286, 18.445], [7.147, 2.866, 23.912], [8.897, 1.719, 23.48], [8.9, 3.198, 22.099], [7.736, 7.625, 16.836], [2.215, 0.567, 16.48], [7.126, 1.817, 20.032], [7.149, 8.121, 23.908], [1.894, 0.471, 21.891], [8.904, 5.726, 21.911], [8.897, 0.472, 21.891], [1.902, 8.441, 22.088], [3.487, 7.053, 19.289], [0.148, 2.866, 23.914], [5.399, 0.468, 21.89], [7.1, 9.75, 20.283], [3.65, 4.309, 22.385], [5.409, 0.656, 19.82], [0.388, 1.974, 20.195], [6.231, 6.342, 16.702], [3.652, 8.123, 23.907], [1.856, 0.413, 19.736], [5.133, 5.87, 19.831], [5.363, 0.935, 16.264], [5.296, 4.764, 17.994], [1.168, 1.395, 17.976], [5.401, 6.973, 23.487], [9.946, 10.376, 11.732], [3.562, 1.721, 19.698], [5.616, 2.108, 18.152], [7.147, 0.425, 23.847], [3.654, 5.678, 23.859], [4.386, 7.191, 16.61], [5.622, 9.975, 18.131], [6.456, 7.071, 14.27], [3.651, 9.558, 22.371], [5.998, 7.36, 18.71], [3.813, 4.395, 20.22], [7.151, 5.678, 23.865], [3.925, 10.016, 16.14], [8.901, 8.444, 22.097], [8.99, 7.622, 19.152], [9.081, 0.942, 19.893], [5.401, 3.193, 22.093], [0.158, 5.679, 23.868], [1.897, 1.719, 23.479], [2.175, 4.212, 17.935], [7.214, 8.972, 13.998], [7.55, 8.837, 18.5], [10.39, 5.204, 19.236], [0.152, 9.56, 22.373], [0.146, 0.424, 23.848], [8.903, 6.976, 23.493], [4.061, 8.596, 18.068], [7.15, 4.312, 22.39], [7.566, 2.694, 16.676], [3.648, 2.867, 23.908], [0.155, 8.122, 23.907], [3.471, 2.027, 16.802], [9.557, 5.855, 15.953], [0.751, 7.097, 17.595], [9.07, 9.072, 14.625], [6.775, 4.85, 15.419], [10.158, 7.097, 14.122], [1.343, 7.09, 19.949], [7.175, 3.321, 18.612], [6.15, 3.677, 13.193], [2.353, 5.972, 16.492], [10.174, 3.549, 16.792], [7.956, 5.004, 17.694], [6.947, 5.37, 13.449], [8.728, 5.054, 13.739], [4.939, 1.938, 14.651], [9.568, 6.347, 17.894], [8.967, 2.791, 18.92], [8.963, 0.488, 15.929], [8.679, 4.053, 15.754], [2.043, 6.147, 10.448], [1.88, 5.87, 14.306], [1.312, 4.465, 12.137]]}, "structure_after_r2SCAN": {"cell_angstrom": [10.5, 10.5, 29.0], "elements": "Si O O Si O O O O O O O O O O Si O O O O Si O Si O Si O O O Si O O Si O Si Si O O O O O Si O O Si Si Si Si Si O O O O O O Si Si O O O Si Si Si Si O O O O O O Si Si O O O O O Hf O O Hf Hf O O O Hf Hf O Hf O Hf O O Hf O O O O O O O O O O Hf Hf O Hf O Hf Hf Hf O O Hf O O O O O O O O Hf O O O O O O Hf O O Hf O Hf Hf O Hf O Hf Hf Hf O O O O O O O O Ca Ca Ta O Ca O O Ta O O Ta O Ca Ta O O O", "tags": "0110000011001011011111110101001001100110111010111110011011000011000001101222211212122212221112222212212111211111211122111211212112221111222121221111111111111111111111", "positions_angstrom": [[5.218, 5.362, 7.851], [2.61, 3.443, 10.061], [8.159, 4.831, 9.471], [4.324, 3.213, 5.963], [1.137, 1.319, 5.778], [6.629, 0.207, 5.981], [0.399, 10.289, 7.932], [4.559, 6.758, 7.292], [6.817, 5.31, 11.565], [0.667, 0.713, 15.021], [2.836, 3.386, 5.321], [2.194, 7.564, 6.508], [1.145, 8.529, 9.683], [7.838, 1.337, 8.098], [1.997, 2.22, 9.13], [10.014, 6.575, 9.712], [4.456, 1.588, 6.091], [9.108, 9.043, 9.735], [8.012, 8.398, 12.134], [10.171, 1.332, 11.158], [4.358, 9.964, 10.634], [3.958, 10.219, 9.102], [8.827, 1.939, 10.506], [6.73, 4.598, 10.116], [0.028, 6.51, 5.36], [9.034, 2.213, 14.625], [10.154, 7.907, 7.513], [0.778, 7.199, 10.505], [5.563, 3.87, 5.086], [4.366, 4.037, 7.385], [0.097, 2.0, 14.162], [4.326, 9.26, 6.14], [7.028, 4.199, 5.788], [9.614, 5.194, 9.004], [0.019, 7.764, 11.853], [3.38, 8.829, 8.504], [7.637, 2.713, 5.996], [4.625, 1.645, 12.022], [5.494, 5.392, 9.421], [1.472, 2.885, 6.057], [2.114, 9.41, 18.031], [6.666, 0.558, 10.52], [4.615, 2.583, 13.34], [0.607, 7.782, 6.19], [1.537, 4.512, 10.61], [0.201, 0.11, 6.311], [9.299, 8.89, 11.377], [5.91, 9.984, 12.831], [0.8, 1.569, 10.035], [0.142, 1.984, 12.557], [3.332, 3.588, 13.451], [1.792, 2.91, 7.649], [9.182, 0.542, 6.0], [5.424, 0.288, 11.55], [7.453, 1.682, 9.673], [9.522, 5.233, 7.41], [6.513, 3.011, 9.878], [2.979, 0.981, 8.951], [10.381, 8.952, 8.746], [7.81, 1.194, 6.496], [5.103, 0.162, 6.533], [3.623, 8.076, 7.079], [0.24, 4.218, 9.654], [1.015, 3.264, 14.565], [5.194, 0.178, 8.14], [0.514, 9.245, 5.476], [6.644, 5.122, 7.083], [0.252, 3.848, 5.584], [9.777, 5.136, 5.822], [1.876, 4.291, 13.639], [6.722, 10.108, 15.54], [8.309, 4.967, 5.101], [-0.006, 9.571, 20.276], [5.178, 8.18, 22.123], [5.179, 5.461, 21.938], [1.681, 6.716, 23.52], [1.68, 5.462, 21.938], [6.577, 4.262, 20.136], [0.239, 3.038, 18.558], [5.176, 1.46, 23.512], [8.522, 10.189, 18.199], [3.426, 0.167, 23.876], [3.548, 9.467, 20.206], [6.927, 9.298, 22.408], [-0.072, 4.053, 22.426], [1.675, 2.935, 22.13], [3.61, 3.033, 18.49], [6.924, 2.607, 23.946], [8.675, 1.46, 23.514], [8.678, 2.938, 22.133], [7.631, 7.294, 16.955], [2.107, 0.369, 16.468], [6.927, 1.552, 20.102], [6.927, 7.862, 23.942], [1.671, 0.212, 21.925], [8.682, 5.466, 21.944], [8.674, 0.213, 21.925], [1.68, 8.182, 22.122], [3.262, 6.793, 19.24], [-0.074, 2.607, 23.947], [5.176, 0.209, 21.924], [6.913, 9.485, 20.332], [3.428, 4.05, 22.418], [5.213, 0.4, 19.859], [0.192, 1.705, 20.191], [6.059, 6.052, 16.844], [3.429, 7.864, 23.941], [1.657, 0.155, 19.74], [4.882, 5.627, 19.876], [5.287, 0.743, 16.287], [5.038, 4.542, 18.029], [1.035, 1.155, 17.976], [5.179, 6.714, 23.521], [9.94, 10.324, 11.714], [3.354, 1.459, 19.735], [5.408, 1.867, 18.249], [6.924, 0.166, 23.881], [3.431, 5.419, 23.893], [4.281, 6.986, 16.638], [5.482, 9.735, 18.173], [6.381, 6.938, 14.117], [3.429, 9.298, 22.404], [5.825, 7.11, 18.804], [3.577, 4.148, 20.26], [6.929, 5.419, 23.898], [3.824, 9.824, 16.18], [8.679, 8.185, 22.13], [8.862, 7.377, 19.235], [8.882, 0.666, 19.931], [5.178, 2.934, 22.127], [-0.064, 5.419, 23.902], [1.674, 1.46, 23.513], [1.96, 3.948, 17.95], [7.116, 8.816, 13.932], [7.398, 8.554, 18.591], [10.17, 4.924, 19.213], [-0.07, 9.3, 22.406], [-0.077, 0.165, 23.882], [8.681, 6.717, 23.527], [3.898, 8.394, 18.085], [6.928, 4.052, 22.424], [7.256, 2.465, 16.695], [3.426, 2.608, 23.942], [-0.067, 7.863, 23.94], [3.341, 1.83, 16.796], [9.371, 5.537, 15.985], [0.543, 6.841, 17.591], [8.96, 8.788, 14.645], [6.603, 4.708, 15.441], [10.053, 6.813, 14.162], [1.113, 6.834, 19.947], [6.984, 3.047, 18.678], [5.866, 3.593, 13.223], [2.244, 5.757, 16.582], [9.908, 3.17, 16.804], [7.751, 4.724, 17.747], [6.81, 5.194, 13.45], [8.566, 4.75, 13.784], [4.833, 1.695, 14.652], [9.353, 6.113, 17.902], [8.759, 2.497, 18.948], [8.882, 0.175, 15.97], [8.458, 3.776, 15.76], [1.957, 6.104, 10.515], [1.768, 5.706, 14.387], [1.182, 4.391, 12.172]]}, "run_times": ["melt and quench of 2 cells with the learned potential PET-MAD, 64 runs (166 atoms): 2,098 to 5,606 s each on 4 vCPUs (AMD EPYC, Intel Xeon).", "r²SCAN relaxation, 128 runs (166 atoms): 123 to 838 s each on 16 vCPUs (AMD EPYC, Intel Xeon).", "HSE06 single point, 4 runs (166 atoms): 647 to 908 s each on 16 vCPUs (AMD EPYC, Intel Xeon)."]}